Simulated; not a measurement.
{"formula": "C6H7BrO4", "space_group": "P-1", "property": "effective masses", "method": {"name": "r²SCAN+rVV10 without spin–orbit coupling or phonons, as the bare bands' conductivity masses, averaged over each edge's carriers at 300 K", "program": "The DFT code and BoltzTraP2 26.3.1"}, "notes": ["A carrier's mass is the harmonic mean over directions.", "The distance to the next band is the least at one k-point, among the states within 0.1 eV of the edge.", "Coordinates of k are in the reciprocal axes of the conventional cell.", "The remaining notes are on the crystal's structure and ground state.", "In a crystal of molecules, the gap in r²SCAN+rVV10 was typically 35 to 45% narrower than by G₀W₀ in our tests."], "values": {"electron_mass_mₑ": 6.3, "electron_masses_by_direction_mₑ": {"at 5° from b": 3.4, "at 5° from the normal to the bc plane": 6.0, "at 2° from the normal to the ab plane": 46}, "electron_density_of_states_mass_mₑ": 5.8, "effective_density_of_conduction_states_at_300_K_per_cm3": 3.5e+20, "conduction_bottom_at": "zone-boundary point k = (0, 0.5, 0)", "distance_to_the_next_conduction_band_eV": 0.08, "hole_mass_mₑ": 7.8, "hole_masses_by_direction_mₑ": {"at 9° from the normal to the ac plane": 4.4, "at 30° from [101]": 11, "at 6° from [10−1]": 16}, "hole_density_of_states_mass_mₑ": 8.3, "effective_density_of_valence_states_at_300_K_per_cm3": 6e+20, "valence_top_at": "near k = (0.29, 0.02, 0.11)", "distance_to_the_next_valence_band_eV": 0.0}, "structure": {"cell": {"a": 5.929, "b": 6.199, "c": 11.453, "alpha": 81.48, "beta": 88.43, "gamma": 62.07}, "sites": [["C", "2i", 0.1092, 0.4292, 0.2226], ["C", "2i", 0.142, 0.3112, 0.6803], ["C", "2i", 0.1487, 0.3464, 0.8126], ["C", "2i", 0.1455, 0.1489, 0.9057], ["C", "2i", 0.1576, 0.0742, 0.6546], ["C", "2i", 0.3061, 0.3952, 0.602], ["H", "2i", -0.0076, 0.108, 0.8844], ["H", "2i", 0.0101, 0.0398, 0.699], ["H", "2i", 0.1132, 0.2126, 0.9913], ["H", "2i", 0.1328, 0.0843, 0.5598], ["H", "2i", 0.3276, 0.9807, 0.9107], ["H", "2i", 0.3448, 0.922, 0.6851], ["H", "2i", 0.3778, 0.7154, 0.4716], ["O", "2i", 0.123, 0.4814, 0.3324], ["O", "2i", 0.2292, 0.6134, 0.562], ["O", "2i", 0.2631, 0.2605, 0.1781], ["O", "2i", 0.4725, 0.7849, 0.4165], ["Br", "2i", 0.3995, 0.443, 0.8593]], "relaxed_in": "r²SCAN+rVV10", "starting_structure": "a measured one from the Crystallography Open Database"}, "ground_state": {"method": "r²SCAN+rVV10", "program": "dft", "energy_above_hull_meV_per_atom": 231, "magnetic_order": "none"}, "notes_on_the_results": {"notes": ["The remaining notes are on the crystal's structure and ground state.", "Its volume ends 6% smaller than in the measured structure from which it began. The calculation leaves out thermal and zero-point expansion."], "on_the_method": {"known_error": "We have no test on crystals of molecules or on bands as narrow as its electrons' and holes', whose masses depend strongly on the functional, and whose real carriers often hop as small polarons."}}, "run_times": {"this_property": ["r²SCAN+rVV10 single point with band energies, 6 runs (36 atoms, 32 k-points): from 5 s (bands at 2 k-points) to 19 s (bands at 320 k-points) on 16 vCPUs (AMD EPYC), summing to 70 s.", "BoltzTraP2, band interpolation and Boltzmann transport (36 atoms, 6 bands, 475 irreducible k-points): 6 s on 4 vCPUs (AMD EPYC).", "Together these used 19 vCPU-minutes."]}}